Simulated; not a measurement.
{"formula": "K3CePu2S6", "space_group": "C2/m", "property": "band gap", "method": {"name": "HSE06, without phonons or spin–orbit coupling", "program": "dft", "known_error": "We have no test on such magnets, and in our tests on four magnetic dioxides of actinides HSE06 missed the measured gap by 0.3 eV on average."}, "notes": ["The least direct gap is taken within one spin.", "Spin–orbit coupling, which is left out, splits a partly filled f shell, and may change this gap markedly.", "Coordinates of k are in the reciprocal axes of the conventional cell.", "The remaining notes are on the crystal's structure and ground state.", "r²SCAN leaves the 4f electron of trivalent Ce at the Fermi level, which can make an insulator a metal. A partly filled 4f shell has several states in r²SCAN, and a calculation can end in one that is up to 0.1 eV per atom above the lowest.", "A partly filled 5f shell has several states in r²SCAN, and a calculation can end in one that is up to 0.1 eV per atom above the lowest, with another gap and another ranking of the magnetic orders.", "r²SCAN puts the filled 5f levels of plutonium too high and the empty ones too low, so the real gap may be much wider than r²SCAN's.", "r²SCAN+rVV10 can choose the wrong magnetic order, or give one to a crystal that really has none."], "caution": "The crystal's structure or ground state is in some doubt; see the notes after the results.", "values": {"band_gap_eV": 2.12, "gap_type": "indirect", "valence_top_at": "Γ", "conduction_bottom_at": "zone-boundary point k = (0.5, 0.5, −0.5)", "least_direct_gap_eV": 2.53, "least_direct_gap_at": "Γ", "band_gap_with_spin_orbit_eV": null}, "structure": {"cell": {"a": 7.187, "b": 12.55, "c": 7.625, "beta": 108.45}, "sites": [["K", "2a", 0, 0, 0], ["K", "4g", 0, 0.3338, 0], ["Ce", "2d", 0, 0.5, 0.5], ["Pu", "4h", 0, 0.1667, 0.5], ["S", "4i", 0.2306, 0, 0.7077], ["S", "8j", 0.2379, 0.3313, 0.7075]], "relaxed_in": "r²SCAN+rVV10", "starting_structure": "a calculated one from the Alexandria database"}, "ground_state": {"method": "r²SCAN+rVV10", "program": "dft", "energy_above_hull_meV_per_atom": 0, "band_gap_eV": 0.26, "band_gap_with_spin_orbit_eV": 0.33, "magnetic_order": "ferromagnetic", "kind_of_order_is_decided_in_this_method": false}, "notes_on_the_results": {"notes": ["Both edges belong to the majority spin.", "HSE06 with spin–orbit coupling isn't set up here for magnets. The change that the coupling makes in r²SCAN+rVV10 would leave a gap of 2.19 eV, but what it does to this partly filled shell there needn't hold in HSE06.", "The remaining notes are on the crystal's structure and ground state.", "The ground state's moments on plutonium are the spins alone, without the orbital moments that spin–orbit coupling brings. The real moments on plutonium, and their order, may be quite different, or they may vanish.", "The magnetic order is undecided, since the lowest states are too close to rank with confidence.", "The gap depends on the order: in r²SCAN+rVV10 and on the same k-points, another state, with opposed spins and no net moment, has a gap that is 0.12 eV wider."]}, "run_times": {"this_property": ["HSE06 single point with band energies, 2 runs (12 atoms, 3×3×3 k-mesh, bands at 5 k-points, spin-polarised): 4.9 to 17 min each on 16 vCPUs (AMD EPYC).", "PBEsol+U single point, 2 runs (12 atoms, 8 k-points, spin-polarised): 16 to 94 s each on 4 vCPUs.", "PBEsol+U search for the lowest filling of the orbitals (12 atoms, 8 k-points, spin-polarised, light settings): 65 s on 4 vCPUs (AMD EPYC).", "Together these used 6.1 vCPU-hours."]}}